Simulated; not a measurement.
{"formula": "V2MnFe", "space_group": "Fm-3m", "property": "magnetic ground state among collinear orders", "method": {"name": "r²SCAN", "program": "dft", "known_error": "On metals of V to Ni other than oxides and halides in our tests, it told rightly whether a magnet has a net moment or is an antiferromagnet in 82 of 96, made strong magnets' net moments 14% too large on average, and gave moments to 13 of 22 that have no magnetic order. Its competing phases and elements may have used any of our builds. Put on one zero, their energies agreed within 0.13 meV per atom in nine of ten, but about one magnetic run in fifty ended in another state."}, "notes": ["The moments are spins alone, and a site's is that within a sphere whose radius is about 0.4 of its atom's shortest bond.", "The polarisation is averaged over about 0.1 eV.", "Moments that are too large can reverse the polarisation's sign, as they do in iron.", "r²SCAN puts the magnetic metals Cr, Fe and Co too low in energy beside many of their compounds, so one that has been made can seem unstable, most of all where that element is among its competing phases.", "In our tests r²SCAN made most magnetic metals' net moments too large, a few by over half. A weak moment can be several times too large, and even a large one may not be real.", "r²SCAN's large moments on V made several metals' volumes over 5% too large in our tests."], "caution": "Some of these results are doubtful; see the notes after them.", "values": {"magnetic_order": "ferrimagnetic", "kind_of_order_is_decided_in_this_method": true, "net_moment_μB_per_formula_unit": 1.0, "magnetisation_T": 0.22, "site_moments_μB": {"V": -1.86, "Mn": 2.89, "Fe": 2.7}, "spin_polarisation_at_fermi_level_percent": 54, "list_of_orders": [{"order": "the ground state's order (spins opposed in all of the Mn–V pairs at 2.58 Å, all of the Fe–V pairs at 2.58 Å and none of the Fe–Mn pairs at 2.98 Å)", "energy_meV_per_magnetic_atom": 0}, {"order": "spins opposed in 1/3 of the Fe–Mn pairs at 2.98 Å (no moment on V, 0.2 μB on Mn and 2.0 μB on Fe)", "energy_meV_per_magnetic_atom": 211}, {"order": "Mn opposed to V and Fe (spins opposed in all of the Mn–V pairs at 2.58 Å, none of the Fe–V pairs at 2.58 Å and all of the Fe–Mn pairs at 2.98 Å) (0.5 μB on V, 1.3 μB on Mn and 1.4 μB on Fe)", "energy_meV_per_magnetic_atom": 240}, {"order": "Mn opposed to V and Fe (spins opposed in all of the Mn–V pairs at 2.58 Å, none of the Fe–V pairs at 2.58 Å and all of the Fe–Mn pairs at 2.98 Å) (0.5 μB on V, 1.3 μB on Mn and 1.3 μB on Fe)", "energy_meV_per_magnetic_atom": 240}]}, "structure": {"cell": {"a": 5.961}, "sites": [["V", "8c", 0.25, 0.25, 0.25], ["Mn", "4a", 0, 0, 0], ["Fe", "4b", 0.5, 0.5, 0.5]], "relaxed_in": "r²SCAN", "starting_structure": "a calculated one from the Materials Project"}, "ground_state": {"method": "r²SCAN", "program": "dft", "energy_above_hull_meV_per_atom": 15}, "notes_on_the_results": {"notes": ["By their coarse meshes of k-points, the list's energies can be several meV off.", "Spins are opposed in all of the Fe–V pairs at 2.58 Å and in all of the Mn–V pairs at 2.58 Å.", "This is the lowest state found from 11 collinear starts. The list's distances and energies, per V or Mn or Fe atom, are from rougher runs with fewer k-points, on the structure relaxed from parallel spins. Some spins of a parallel start turned over by themselves, so there is no relaxed parallel state to compare with. The list leaves out the state without moments, which lies at +290."]}}